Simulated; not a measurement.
{"formula": "MgCr2F12", "space_group": "P-1", "property": "effective masses", "method": {"name": "r²SCAN+U+rVV10 without spin–orbit coupling or phonons, as the bare bands' conductivity masses, averaged over each edge's carriers at 300 K", "program": "The DFT code and BoltzTraP2 26.3.1"}, "notes": ["A carrier's mass is the harmonic mean over directions.", "The distance to the next band is the least at one k-point, among the states within 0.1 eV of the edge.", "A density-of-states mass is that of one band with both spins which would hold as many carriers.", "The moments are held in their order, which a real crystal may have lost at 300 K. Another order, even of nearly the same energy, can halve or double a heavy mass.", "These masses can depend strongly on the U, and with the same U two codes differed by a quarter in one of our tests. Real carriers in such a crystal may hop as small polarons, which are left out.", "Coordinates of k are in the reciprocal axes of the conventional cell.", "The remaining notes are on the crystal's structure and ground state.", "In our tests on five chlorides and bromides, the gap in r²SCAN with a U was up to 1.5 eV too narrow. We have tested no fluoride, whose gap may be several eV too narrow.", "r²SCAN+U+rVV10 can choose the wrong magnetic order, or give one to a crystal that really has none."], "caution": "Some of these results are doubtful; see the notes after them.", "structure": {"cell": {"a": 4.826, "b": 5.137, "c": 8.363, "alpha": 74.29, "beta": 89.72, "gamma": 63.17}, "sites": [["Mg", "1a", 0, 0, 0], ["Cr", "2i", 0.2661, 0.5094, 0.7357], ["F", "2i", 0.0092, 0.7369, 0.8632], ["F", "2i", 0.0072, 0.2719, 0.4403], ["F", "2i", 0.072, 0.2725, 0.8034], ["F", "2i", 0.4337, 0.7437, 0.7068], ["F", "2i", 0.4533, 0.7403, 0.0701], ["F", "2i", 0.5025, 0.2625, 0.6337]], "relaxed_in": "r²SCAN+U+rVV10 (U = 1 eV on Cr)", "starting_structure": "a calculated one from the Materials Project"}, "values": {"electron_mass_mₑ": 9.7, "electron_masses_by_direction_mₑ": {"at 14° from [1−11]": 7.1, "at 27° from b": 9.2, "at 21° from [11−1]": 17}, "electron_mass_within_layers_mₑ": 10, "electron_density_of_states_mass_mₑ": 4.8, "effective_density_of_conduction_states_at_300_K_per_cm3": 2.6e+20, "conduction_bottom_at": "Γ", "distance_to_the_next_conduction_band_of_its_spin_eV": 0.02, "distance_to_the_conduction_bottom_of_the_other_spin_eV": 0.89, "hole_mass_mₑ": 12, "hole_masses_by_direction_mₑ": {"at 17° from the normal to the bc plane": 7.7, "at 8° from [011]": 11, "at 13° from [11−1]": 45}, "hole_mass_within_layers_mₑ": 11, "hole_density_of_states_mass_mₑ": 9.1, "effective_density_of_valence_states_at_300_K_per_cm3": 6.9e+20, "valence_top_at": "near k = (−0.36, 0.25, 0.33)", "distance_to_the_next_valence_band_of_its_spin_eV": 0.01, "distance_to_the_valence_top_of_the_other_spin_eV": 1.43}, "ground_state": {"method": "r²SCAN+U+rVV10", "program": "dft", "energy_above_hull_meV_per_atom": 0, "magnetic_order": "ferromagnetic", "kind_of_order_is_decided_in_this_method": false}, "notes_on_the_results": {"notes": ["The gap of these bands, 0.80 eV, is well under HSE06's, 2.75, but HSE06 can overstate the gaps of such compounds, so either may be the nearer.", "The remaining notes are on the crystal's structure and ground state.", "The magnetic order is undecided, since the lowest states are too close to rank with confidence.", "The gap depends on the order: in r²SCAN+U+rVV10 and on the same k-points, another state, with opposed spins and no net moment, has a gap that is 0.06 eV wider."], "on_the_method": {"known_error": "We have no test on magnets or on bands as narrow as its electrons' and holes', whose masses depend strongly on the functional and the U, and whose real carriers often hop as small polarons."}}, "run_times": {"this_property": ["r²SCAN+U+rVV10 single point with band energies, 5 runs (15 atoms, 224 k-points, spin-polarised): from 15 s (bands at 1 k-point) to 33 s (bands at 320 k-points) on 16 vCPUs (AMD EPYC), summing to 2.1 min.", "BoltzTraP2, band interpolation and Boltzmann transport (15 atoms, 6 bands, 412 irreducible k-points): 7 s on 4 vCPUs (Intel Xeon).", "Together these used 34 vCPU-minutes."]}}